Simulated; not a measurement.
{"formula": "La4Ir2Pd", "space_group": "C2/m", "property": "Bader charges", "method": {"name": "r²SCAN, with Bader's analysis of the density", "program": "our DFT code", "known_error": "In our tests on over 100 crystals, our DFT code's and VASP's mean charges of an element differed by 0.01 e in the median, and by about 0.3 e at most, in perchlorates, where our DFT code's match a calculation with all the electrons."}, "notes": ["Sites are numbered by element in the order of the structure's list, and are given only where an element's atoms differ by 0.05 e or more.", "A Bader charge is not an oxidation state: in a salt it's usually smaller, and in an alloy it also counts how the atoms share the space.", "Our own script averages the atoms' charges, and gives any maximum of the density on a bond between two like atoms of a non-metal or metalloid to those atoms.", "Electrons between the atoms, as in an electride, count as an atom's unless the density has a maximum there.", "The values leave out spin–orbit coupling."], "structure": {"cell": {"a": 14.674, "b": 4.378, "c": 7.429, "beta": 120.14}, "sites": [["La", "4i", 0.1431, 0, 0.7962], ["La", "4i", 0.3727, 0, 0.6886], ["Ir", "4i", 0.2331, 0, 0.2344], ["Pd", "2a", 0, 0, 0]], "relaxed_in": "r²SCAN", "starting_structure": "a calculated one from the Alexandria database"}, "values": {"mean_charges_e": {"La": 1.24, "Ir": -1.87, "Pd": -1.21}, "charges_of_unlike_sites_e": {"La1": 1.17, "La2": 1.3}, "mean_basin_volumes_Å3": {"La": 27.7, "Ir": 32.6, "Pd": 30.3}}, "ground_state": {"method": "r²SCAN", "program": "our DFT code", "energy_above_hull_meV_per_atom": 20, "magnetic_order": "none"}, "run_times": {"this_property": ["Our DFT code, r²SCAN single point with Bader charges (7 atoms, 480 k-points): 14 s on 16 vCPUs (AMD EPYC)."]}}